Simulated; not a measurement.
{"material": "amorphous SiO₂/largely crystalline HfO₂ with an oxide layer of 50% Mo and 50% Ti", "family": "dipole layers between amorphous silica and largely crystalline hafnia", "design": {"dopant": "Mo", "codopant": "Ti", "share": 50}, "added_cations_1e14_per_cm2": {"Mo": 3.63, "Ti": 3.63}, "method": "Learned potentials made this structure. NEP89 quenched the two films, and PET-MAD relaxed them, and then, with every mass set to 25 u, melted the middle of the stack at 5000 K, held it at 3200 K for 4.5 ps, cooled it to 1400 K in 9 ps and then to 100 K, and relaxed it. r²SCAN at 500 eV (PAW, Γ point, dipole correction) then relaxed it for up to 12 steps, towards 0.12 eV/Å. Atoms tagged 0 stayed where the potentials put them, and those tagged 2 moved as one body. The undoped stacks' and crystalline oxides' values were calculated beforehand in the DFT code, with the same PAW files. A threshold shift is the vacuum step of a blank, which is the same stack with a layer of HfO₂, less this stack's.", "check_against_measurements": "This method missed its check: for six elements, differences between mean shifts were 0.32 V off, where 0.25 was allowed and predicting no change gives 0.44. That supports a large change's direction, and not its size. The other quantities are unchecked. No measured shift was compared for Mo. Measured with Ti alone, in other stacks: about +0.25 V for 1 nm of its oxide (Maeng et al., Applied Physics Letters 96, 082905, 2010).", "limits": "There is no silicon channel, gate metal or fixed charge, and the layer was put at the interface by hand. The potentials have no explicit long-range electrostatics. PET-MAD's energies favour large dipoles more than r²SCAN's do, so it probably exaggerates differences between layers. The slab's free faces can set its gap. The melt's height is fixed by an assumed volume for each oxide, which the added thickness mostly repeats.", "note": "This is one small glass. Its step scatters from glass to glass by 0.6 to 1.2 V, depending on the layer, so only the mean of many is a prediction. A state's shares are as the DFT code divides it among the atoms, and another division would give other shares.", "zero_of_the_shifts": "The blank only adds HfO₂ to HfO₂, which should shift nothing, yet its vacuum step lies 0.26 ± 0.05 V from that of the stack with no layer, for an unknown cause. So the zero of these shifts is unsure by about that much, and those from the blank were mostly more negative than the measured ones.", "threshold_shift_of_all_cells_V": {"mean": -0.268, "standard_error": 0.067, "cells": 127, "mean_from_the_stack_with_no_layer": -0.002}, "r2SCAN": {"vacuum_step_hafnia_less_silica_eV": -0.524, "slab_gap_eV": 2.29, "highest_filled_state_shares": {"Si": 0.0, "O": 0.95, "Hf": 0.05, "Ti": 0.0, "Mo": 0.0}, "lowest_empty_state_shares": {"Si": 0.0, "O": 0.34, "Hf": 0.06, "Ti": 0.01, "Mo": 0.59}, "threshold_shift_V": -0.742, "largest_force_left_eV_per_angstrom": 0.116, "dopants": {"Mo": {"effective_coordination_number": 4.32, "oxygen_bond_angstrom": 1.816, "share_of_its_oxygens_on_Si": 0.0, "share_of_its_oxygens_on_Hf": 0.9}, "Ti": {"effective_coordination_number": 5.07, "oxygen_bond_angstrom": 1.931, "share_of_its_oxygens_on_Si": 0.5, "share_of_its_oxygens_on_Hf": 0.61}}, "Si_O_Si_bridges": 41, "oxygens_on_one_Si": 14, "O_O_bonds": 0}, "structure_from_the_learned_potentials": {"cell_angstrom": [10.5, 10.5, 30.0], "elements": "Si O Si O O O O O O Si O O Si O O O Si O O O Si O O O Si O O O O O Si O Si Si Si Si Si Si O O O O O Si Si O O O Si O O Si O Si Si O O Si O Si O O O O Si O O O O O Si O O O O Hf O O O O Hf O O Hf O Hf Hf O O O O O Hf O Hf O Hf O Hf Hf Hf O Hf O Hf O Hf O Hf O O Hf O O Hf O Hf O O O O O O Hf Hf Hf Hf O O O O Hf O O O O O O O O O Hf O O O Ti O O O O O Ti O Ti O O O O O Mo Mo O Mo O Mo O O Ti O O O O", "tags": "1101011001111011100000001111101011110001110010010010100110011011100100011222211212221212111121121112121222112221121122111211122112222222111122121111111111111111111111111111", "positions_angstrom": [[4.604, 3.406, 12.601], [5.419, 0.308, 10.899], [9.562, 9.841, 6.562], [4.064, 10.431, 13.062], [8.583, 8.67, 5.954], [1.477, 2.713, 9.889], [1.184, 0.926, 12.063], [3.155, 3.699, 8.117], [9.185, 4.072, 5.857], [1.06, 4.967, 12.996], [1.707, 10.491, 14.554], [9.416, 9.634, 11.548], [7.555, 7.538, 9.738], [2.905, 9.26, 7.85], [3.036, 10.12, 10.433], [6.711, 6.184, 10.118], [2.276, 9.167, 9.359], [1.441, 1.63, 7.553], [7.373, 2.01, 6.037], [2.531, 6.176, 7.567], [7.741, 3.559, 6.488], [5.068, 5.57, 7.847], [2.299, 7.861, 5.626], [6.284, 1.317, 8.308], [4.261, 9.88, 11.505], [4.368, 8.257, 11.635], [9.215, 7.502, 9.966], [5.727, 3.672, 9.682], [7.096, 8.747, 10.709], [8.574, 0.166, 7.579], [7.876, 9.236, 12.043], [7.752, 3.458, 8.144], [3.154, 9.746, 14.217], [6.818, 2.6, 9.176], [5.486, 5.117, 10.398], [6.515, 1.218, 11.673], [7.122, 0.737, 7.052], [2.515, 6.272, 5.95], [0.587, 4.054, 7.573], [10.14, 3.236, 15.376], [0.655, 3.867, 17.78], [3.952, 5.558, 9.954], [2.121, 0.061, 5.649], [1.067, 1.28, 5.984], [4.844, 3.889, 15.652], [4.037, 5.784, 5.473], [10.129, 0.573, 5.65], [0.656, 9.463, 9.506], [3.575, 5.255, 8.401], [0.416, 9.106, 7.074], [5.249, 4.769, 11.953], [7.108, 8.424, 6.653], [2.413, 7.637, 9.873], [5.492, 5.781, 6.286], [1.964, 9.177, 6.524], [6.191, 10.36, 16.48], [7.622, 3.667, 14.297], [1.657, 3.068, 8.289], [7.347, 8.009, 8.212], [1.682, 2.408, 11.512], [7.331, 0.148, 12.596], [6.373, 9.893, 6.494], [10.17, 8.888, 14.203], [0.785, 3.55, 12.266], [10.254, 8.621, 10.544], [0.985, 2.749, 5.275], [1.237, 5.369, 5.401], [7.444, 1.947, 10.536], [6.233, 7.219, 6.02], [6.572, 4.59, 5.96], [0.334, 4.105, 5.972], [9.316, 2.489, 19.475], [4.225, 4.281, 21.081], [2.326, 8.244, 22.905], [0.563, 3.31, 24.72], [4.075, 7.13, 23.191], [5.82, 5.723, 22.706], [7.691, 0.578, 18.831], [4.138, 1.682, 21.102], [7.579, 0.503, 24.657], [7.584, 8.239, 19.464], [4.071, 3.314, 24.718], [0.569, 0.501, 24.662], [4.069, 1.879, 23.193], [2.408, 8.545, 13.354], [0.575, 7.127, 23.198], [2.09, 10.479, 16.874], [7.567, 3.313, 24.716], [7.301, 7.984, 17.32], [5.714, 6.629, 19.205], [5.785, 5.096, 16.278], [7.915, 3.096, 17.053], [9.317, 4.463, 24.293], [7.399, 1.656, 21.152], [6.087, 5.272, 20.656], [2.313, 0.466, 22.708], [8.941, 0.573, 20.48], [9.413, 9.225, 19.492], [5.858, 0.338, 20.531], [2.317, 4.462, 24.293], [4.053, 8.241, 19.433], [5.819, 2.994, 22.898], [9.252, 7.137, 14.136], [4.067, 5.754, 24.659], [0.565, 1.876, 23.191], [4.081, 8.562, 24.72], [9.451, 5.466, 20.641], [0.648, 4.3, 20.364], [5.82, 4.464, 24.287], [7.574, 8.563, 24.718], [5.825, 8.246, 22.896], [1.672, 3.6, 16.058], [7.815, 4.384, 20.551], [9.318, 5.723, 22.712], [2.366, 5.627, 20.576], [2.158, 7.153, 19.092], [9.328, 9.715, 24.289], [9.328, 8.244, 22.904], [0.6, 6.821, 21.071], [3.252, 4.84, 18.896], [0.536, 1.378, 20.885], [0.58, 8.559, 24.725], [8.834, 5.855, 15.647], [6.556, 1.57, 17.486], [2.494, 0.466, 20.519], [7.57, 1.879, 23.187], [5.828, 9.712, 24.288], [0.619, 1.089, 18.092], [4.073, 9.671, 20.874], [5.822, 0.47, 22.706], [7.566, 5.755, 24.665], [7.575, 7.13, 23.192], [4.072, 0.503, 24.661], [2.316, 2.991, 22.908], [9.323, 0.469, 22.701], [2.311, 5.718, 22.71], [3.662, 9.564, 15.736], [7.632, 6.877, 21.0], [3.912, 6.956, 21.041], [5.931, 8.024, 14.958], [0.569, 5.752, 24.67], [2.326, 9.712, 24.293], [7.468, 9.589, 20.969], [9.317, 2.997, 22.9], [5.226, 1.622, 18.957], [2.679, 7.425, 11.667], [2.242, 5.778, 12.2], [5.792, 9.223, 19.082], [0.783, 8.808, 17.562], [5.611, 4.142, 18.857], [5.776, 2.298, 12.581], [4.754, 5.498, 17.81], [3.261, 2.781, 11.897], [4.143, 3.138, 19.659], [3.508, 4.402, 16.497], [1.573, 4.789, 14.502], [5.375, 2.476, 16.131], [4.435, 7.51, 17.36], [2.436, 2.31, 19.431], [0.485, 8.128, 19.182], [0.499, 2.601, 19.077], [2.385, 1.818, 16.272], [5.811, 8.587, 16.534], [3.034, 10.054, 18.561], [8.568, 4.01, 15.647], [9.56, 6.802, 19.043], [4.336, 3.835, 14.126], [0.765, 9.758, 13.044], [1.229, 9.289, 20.325], [10.2, 5.875, 13.031], [7.89, 7.964, 13.025], [0.802, 8.181, 11.729]]}, "structure_after_r2SCAN": {"cell_angstrom": [10.5, 10.5, 30.0], "elements": "Si O Si O O O O O O Si O O Si O O O Si O O O Si O O O Si O O O O O Si O Si Si Si Si Si Si O O O O O Si Si O O O Si O O Si O Si Si O O Si O Si O O O O Si O O O O O Si O O O O Hf O O O O Hf O O Hf O Hf Hf O O O O O Hf O Hf O Hf O Hf Hf Hf O Hf O Hf O Hf O Hf O O Hf O O Hf O Hf O O O O O O Hf Hf Hf Hf O O O O Hf O O O O O O O O O Hf O O O Ti O O O O O Ti O Ti O O O O O Mo Mo O Mo O Mo O O Ti O O O O", "tags": "1101011001111011100000001111101011110001110010010010100110011011100100011222211212221212111121121112121222112221121122111211122112222222111122121111111111111111111111111111", "positions_angstrom": [[4.574, 3.584, 12.65], [5.3, 0.536, 10.907], [9.562, 9.841, 6.562], [3.895, 10.735, 13.052], [8.583, 8.67, 5.954], [1.466, 2.807, 9.894], [1.105, 1.154, 12.075], [3.155, 3.699, 8.117], [9.185, 4.072, 5.857], [1.049, 5.209, 12.972], [1.577, 10.787, 14.586], [9.285, 9.833, 11.475], [7.518, 7.617, 9.757], [2.905, 9.26, 7.85], [2.947, 10.279, 10.403], [6.694, 6.252, 10.119], [2.232, 9.258, 9.355], [1.441, 1.63, 7.553], [7.373, 2.01, 6.037], [2.531, 6.176, 7.567], [7.741, 3.559, 6.488], [5.068, 5.57, 7.847], [2.299, 7.861, 5.626], [6.284, 1.317, 8.308], [4.138, 10.126, 11.528], [4.279, 8.518, 11.733], [9.169, 7.63, 10.033], [5.715, 3.718, 9.666], [6.99, 8.861, 10.653], [8.574, 0.166, 7.579], [7.768, 9.371, 11.984], [7.752, 3.458, 8.144], [3.037, 10.065, 14.255], [6.794, 2.624, 9.175], [5.474, 5.173, 10.375], [6.433, 1.372, 11.712], [7.122, 0.737, 7.052], [2.515, 6.272, 5.95], [0.587, 4.054, 7.573], [10.162, 3.431, 15.36], [0.593, 4.328, 17.754], [3.935, 5.586, 9.94], [2.121, 0.061, 5.649], [1.067, 1.28, 5.984], [4.792, 4.294, 15.668], [4.037, 5.784, 5.473], [10.129, 0.573, 5.65], [0.609, 9.566, 9.477], [3.575, 5.255, 8.401], [0.416, 9.106, 7.074], [5.272, 4.877, 11.938], [7.108, 8.424, 6.653], [2.381, 7.764, 9.951], [5.492, 5.781, 6.286], [1.964, 9.177, 6.524], [6.124, 10.797, 16.465], [7.65, 3.92, 14.282], [1.657, 3.068, 8.289], [7.347, 8.009, 8.212], [1.644, 2.615, 11.529], [7.197, 0.243, 12.604], [6.373, 9.893, 6.494], [10.033, 9.157, 14.199], [0.759, 3.807, 12.214], [10.183, 8.803, 10.554], [0.985, 2.749, 5.275], [1.237, 5.369, 5.401], [7.406, 2.026, 10.567], [6.233, 7.219, 6.02], [6.572, 4.59, 5.96], [0.334, 4.105, 5.972], [9.275, 2.988, 19.474], [4.15, 4.776, 21.079], [2.283, 8.763, 22.91], [0.52, 3.83, 24.725], [4.032, 7.65, 23.197], [5.777, 6.243, 22.711], [7.708, 1.007, 18.817], [4.096, 2.185, 21.106], [7.536, 1.023, 24.662], [7.552, 8.755, 19.462], [4.028, 3.834, 24.723], [0.526, 1.021, 24.668], [4.025, 2.399, 23.198], [2.292, 8.824, 13.444], [0.532, 7.647, 23.203], [2.025, 10.87, 16.919], [7.524, 3.833, 24.721], [7.247, 8.446, 17.323], [5.652, 7.12, 19.205], [5.676, 5.568, 16.232], [7.922, 3.464, 17.05], [9.274, 4.982, 24.298], [7.362, 2.151, 21.146], [6.02, 5.795, 20.666], [2.27, 0.986, 22.713], [8.915, 1.075, 20.494], [9.393, 9.708, 19.562], [5.815, 0.824, 20.566], [2.274, 4.982, 24.298], [4.025, 8.731, 19.455], [5.776, 3.514, 22.903], [9.209, 7.368, 14.105], [4.024, 6.274, 24.664], [0.522, 2.396, 23.196], [4.038, 9.082, 24.725], [9.386, 5.959, 20.65], [0.606, 4.81, 20.348], [5.777, 4.984, 24.292], [7.531, 9.082, 24.723], [5.782, 8.766, 22.902], [1.651, 3.932, 16.078], [7.751, 4.899, 20.562], [9.275, 6.242, 22.717], [2.328, 6.127, 20.58], [2.136, 7.673, 19.132], [9.285, 10.235, 24.294], [9.285, 8.764, 22.91], [0.549, 7.332, 21.066], [3.214, 5.373, 18.882], [0.509, 1.917, 20.911], [0.536, 9.079, 24.73], [8.862, 6.112, 15.64], [6.536, 1.968, 17.505], [2.445, 0.96, 20.534], [7.527, 2.398, 23.192], [5.784, 10.232, 24.293], [0.59, 1.559, 18.128], [4.021, 10.162, 20.895], [5.779, 0.99, 22.711], [7.523, 6.275, 24.67], [7.532, 7.65, 23.197], [4.028, 1.023, 24.666], [2.273, 3.51, 22.913], [9.28, 0.989, 22.707], [2.268, 6.238, 22.715], [3.597, 9.933, 15.752], [7.577, 7.386, 20.997], [3.897, 7.439, 21.054], [5.906, 8.464, 14.929], [0.526, 6.271, 24.675], [2.283, 10.232, 24.298], [7.429, 10.088, 20.985], [9.274, 3.517, 22.905], [5.225, 2.102, 18.984], [2.591, 7.697, 11.77], [2.257, 6.009, 12.212], [5.756, 9.724, 19.1], [0.729, 9.259, 17.605], [5.563, 4.639, 18.868], [5.732, 2.448, 12.658], [4.707, 5.973, 17.804], [3.218, 2.97, 11.954], [4.113, 3.613, 19.668], [3.454, 4.753, 16.525], [1.55, 5.041, 14.476], [5.385, 2.923, 16.178], [4.397, 7.973, 17.354], [2.413, 2.8, 19.414], [0.438, 8.603, 19.246], [0.463, 3.096, 19.089], [2.375, 2.162, 16.225], [5.762, 9.024, 16.507], [3.008, 10.529, 18.574], [8.621, 4.268, 15.614], [9.511, 7.296, 19.053], [4.299, 4.128, 14.14], [0.661, 10.031, 13.087], [1.189, 9.807, 20.367], [10.202, 6.134, 13.009], [7.832, 8.09, 12.955], [0.73, 8.447, 11.77]]}, "run_times": ["melt and quench of 2 cells with the learned potential PET-MAD, 64 runs (172 atoms): 2,129 to 6,232 s each on 4 vCPUs (AMD EPYC, Intel Xeon).", "r²SCAN relaxation, 128 runs (172 atoms): 163 to 1,168 s each on 16 vCPUs (AMD EPYC, Intel Xeon).", "HSE06 single point, 4 runs (172 atoms): 788 to 1,011 s each on 16 vCPUs (AMD EPYC)."]}